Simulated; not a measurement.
{"formula": "ScZr2", "space_group": "Cmcm", "property": "Bader charges", "method": {"name": "r²SCAN, with Bader's analysis of the density", "program": "our DFT code", "known_error": "In our tests on over 100 crystals, our DFT code's and VASP's mean charges of an element differed by 0.01 e in the median, and by about 0.3 e at most, in perchlorates, where our DFT code's match a calculation with all the electrons."}, "notes": ["Sites are numbered by element in the order of the structure's list, and are given only where an element's atoms differ by 0.05 e or more.", "A Bader charge is not an oxidation state: in a salt it's usually smaller, and in an alloy it also counts how the atoms share the space.", "Our own script averages the atoms' charges, and gives any maximum of the density on a bond between two like atoms of a non-metal or metalloid to those atoms.", "Electrons between the atoms, as in an electride, count as an atom's unless the density has a maximum there."], "caution": "The crystal's structure or ground state is in some doubt; see the notes after the results.", "structure": {"cell": {"a": 3.271, "b": 16.955, "c": 5.127}, "sites": [["Sc", "4c", 0, 0.1116, 0.25], ["Zr", "4c", 0, 0.4439, 0.25], ["Zr", "4c", 0, 0.7785, 0.25]], "relaxed_in": "r²SCAN", "starting_structure": "a calculated one from the Open Quantum Materials Database"}, "values": {"mean_charges_e": {"Sc": 1.13, "Zr": -0.56}, "charges_of_unlike_sites_e": {"Zr1": -0.63, "Zr2": -0.49}, "mean_basin_volumes_Å3": {"Sc": 14.2, "Zr": 28.4}}, "ground_state": {"method": "r²SCAN", "program": "our DFT code", "energy_above_hull_meV_per_atom": 17, "magnetic_order": "none"}, "notes_on_the_results": {"notes": ["The remaining notes are on the crystal's structure and ground state.", "Another structure of this formula, one from OQMD in space group Cmcm too but with its atoms arranged differently, lies 9 meV per atom below the crystal."]}, "run_times": {"this_property": ["Our DFT code, r²SCAN single point with Bader charges (6 atoms, 630 k-points): 47 s on 4 vCPUs (Intel Xeon)."]}}